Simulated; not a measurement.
{"material": "A free film of monoclinic (P2₁/c) ZrO2 with (-101) faces, 8 layers of cations thick, at its crystal's own lattice, with 3 × (O replaced by NH) on each face of the cell", "series": ["A free film of monoclinic (P2₁/c) ZrO2 with (-101) faces, 8 layers of cations thick, at its crystal's own lattice, with both faces ended alike. What changes is the ending.", "A free film of a compound in the phase monoclinic (P2₁/c) with (-101) faces, 8 layers of cations thick, at its crystal's own lattice, with 3 × (O replaced by NH) on each face of the cell. What changes is the compound.", "A free film of ZrO2 with faces that come from the fluorite cube's {110}, 8 layers of cations thick, at its crystal's own lattice, with 3 × (O replaced by NH) on each face of the cell. What changes is the phase and its face.", "A free film of monoclinic (P2₁/c) ZrO2 with (-101) faces, 8 layers of cations thick, at its crystal's own lattice, with n × (O replaced by NH) on each face of the cell. What changes is the number n."], "method": "Plane-wave PAW DFT in VASP 6.6.1, with static nuclei and a 600 eV cutoff, on a neutral periodic film of Zr16O26N6H6 with 14 Å of vacuum and a dipole correction. It was cut from the crystal's r²SCAN+rVV10 structure (indexed on a cell of 5.130, 5.234 and 5.291 Å at 90.0°, 99.1° and 90.0°), with a face of 5.234 × 6.760 Å at 90.0°. Energies are on a 2×1 k-mesh that is shifted off Γ. Levels are on a 2×2 one with Γ, which can miss a band's edge, and so are HSE06's energies, as differences from r²SCAN+rVV10's. One-shot HSE06 is HSE06's energy and levels on r²SCAN+rVV10's orbitals, without self-consistency. There is no vibrational energy, substrate or electrode. The learned potential PET-MAD, with an electrostatic term of ours, relaxed 676 arrangements of a face on 1 cut of the crystal, with the inside held, and then 44 whole films. With its steps, r²SCAN+rVV10 relaxed 5 structures, and this is the lowest that keeps the phase. The others ended +0.09, +0.19, +0.96 and +1.19 eV from it. No larger cell was searched, and no other phase unless the film fell into it. Every atom was free, with no symmetry. The other functionals' values are single points on that structure and on its crystal's. By our own marks, a film keeps its phase if at most a twentieth of its middle layers' bonds break, as few are new, and as vectors they lie within 0.42 Å of the crystal's on average. A bond that moves by over 1.2 Å counts as broken.", "known_errors": ["We have no measured energy for this sort of ending.", "The crystals' ionisation energies in HSE06, one-shot or self-consistent, against 9 from photoemission on oxides and GaN: 7% off on average (our mark is 10%), and 3 are too large in size; the changes between them are 71% off (mark 50%), and 24 of 27 go the right way. This missed our marks.", "A search with twice the effort, from another seed, found a lower form, by over 0.02 J/m², in 3 of 34 films with an ending or moved ions that keep their phase. The largest gain was 0.09 J/m², or 8% of their mean surface energy.", "The records give the forms so found, but a film with no such start may have missed as much.", "With hydrogen on the faces, the levels depend on which of several nearly tied arrangements is lowest. In 33 of our first 94 watered films with several forms, those within 0.1 eV of each other differed by over 0.5 eV in the vacuum's step, and by up to 1.9 eV, or 30% of an ionisation energy.", "In PBEsol, Quantum ESPRESSO's energies for each area differ from VASP's by 1.1% on average, in 82 of our bare films.", "On average over the 319 of our bare ZrO2 films that had both, one-shot HSE06 differs from self-consistent HSE06 by 0.2% in the energy for each area, +0.05 eV (+0.6%) in the ionisation energy and +0.12 eV (+2.4%) in the gap."], "thickness_at_the_crystal's_density_nm": 1.59, "r²SCAN+rVV10_phase": "Of the 78 bonds that its middle has as cut, it has broken 0, and it has made 2 new. As vectors they lie 0.26 Å from the crystal's. The coordination there is 6.7. So it keeps its phase.", "energies": {"about": "The film's energy over that of its crystal and the gases, for the area of its two faces, so it's their mean. The cell takes up 6 NH3 and gives off 6 H2O, as free molecules at 0 K.", "surface_energy_J_per_m2": {"r²SCAN+rVV10": 3.022, "r²SCAN": 2.852, "PBEsol": 2.58, "LDA": 2.783, "one-shot HSE06": 2.627, "HSE06": 2.627, "spread_as_percent_of_the_main_value": 15}, "the_compound's_usual_phase": "monoclinic (P2₁/c)", "the_film's_energy_over_that_phase's_crystal_and_the_gases_meV_per_cation": {"r²SCAN+rVV10": 834.1, "r²SCAN": 787.2, "PBEsol": 712.2, "LDA": 768.2, "one-shot HSE06": 725.1, "HSE06": 725.0}, "coverage": "8.48 × (O replaced by NH) per nm²", "energy_of_the_change_from_the_bare_film_eV": {"for": "each (O replaced by NH)", "r²SCAN+rVV10": 1.007, "r²SCAN": 1.02, "PBEsol": 0.912, "LDA": 0.932, "one-shot HSE06": 0.927, "HSE06": 0.927, "methods_agree_on_the_sign": "yes"}}, "r²SCAN+rVV10_stress": {"about": "The film's stress beyond its crystal's, as the mean of its two faces. It's positive where a face would shrink, and x is along the cell's first axis.", "surface_stress_N_per_m": {"xx": 1.34, "yy": 0.02, "xy": 0.0}}, "levels_eV": {"the_top's_vacuum_over_the_bottom's": {"r²SCAN+rVV10": 0.0, "r²SCAN": 0.0, "PBEsol": 0.0, "LDA": 0.0, "HSE06": -0.01}, "about_the_edges": "Against the vacuum beside each face. The film's own edges are its last filled and first empty levels, wherever in the film they lie. The crystal's edges are those of the bulk, placed by the mean potential at the middle layers' cations, so they leave out surface states and confinement.", "the_film's_own_edges": {"r²SCAN+rVV10": {"top": {"ionisation_energy": 4.83, "electron_affinity": 1.16}, "bottom": {"ionisation_energy": 4.84, "electron_affinity": 1.16}, "gap": 3.68}, "one-shot HSE06": {"top": {"ionisation_energy": 5.45, "electron_affinity": 0.71}, "bottom": {"ionisation_energy": 5.45, "electron_affinity": 0.72}, "gap": 4.74}, "HSE06": {"top": {"ionisation_energy": 5.38, "electron_affinity": 0.77}, "bottom": {"ionisation_energy": 5.39, "electron_affinity": 0.78}, "gap": 4.61}}, "the_crystal's_edges": {"r²SCAN+rVV10": {"top": {"ionisation_energy": 5.46, "electron_affinity": 1.32}, "bottom": {"ionisation_energy": 5.47, "electron_affinity": 1.32}, "gap": 4.14}, "one-shot HSE06": {"top": {"ionisation_energy": 6.2, "electron_affinity": 0.88}, "bottom": {"ionisation_energy": 6.2, "electron_affinity": 0.89}, "gap": 5.31}, "HSE06": {"top": {"ionisation_energy": 6.11, "electron_affinity": 0.89}, "bottom": {"ionisation_energy": 6.11, "electron_affinity": 0.89}, "gap": 5.22}}, "change_in_the_crystal's_ionisation_energy_from_the_bare_film_as_the_faces'_mean": {"r²SCAN+rVV10": -1.2, "one-shot HSE06": -1.21, "HSE06": -1.23, "methods_agree_on_the_sign": "yes"}}, "r²SCAN+rVV10_structure": {"about": "Coordinations are Hoppe's effective ones, with their weighted bond lengths. An anion's charge is Bader's, with its hydrogens'. A face's anions are those down to 1.2 Å under its outer layer of cations.", "space_group_within_0.05_A": "P2_1", "its_cut_leaves_two_like_faces": true, "the_crystal": {"coordination": 6.7, "bond_A": 2.143, "bader_charge_e": 2.67, "anions": ["4 O on 3 cations at 2.10 Å, -1.31 e", "4 O on 4 cations at 2.21 Å, -1.36 e"]}, "layers_of_cations_from_the_top": {"coordination": [5.8, 6.7, 6.7, 6.7, 6.7, 6.8, 6.7, 5.8], "bond_A": [2.143, 2.163, 2.16, 2.144, 2.144, 2.16, 2.164, 2.143], "bader_charge_e": [2.55, 2.6, 2.65, 2.68, 2.68, 2.65, 2.6, 2.55]}, "spacings_between_them_A": [1.579, 2.023, 2.011, 1.997, 2.011, 2.023, 1.579], "their_changes_from_the_crystal's_percent": [-20.3, 2.1, 1.5, 0.7, 1.5, 2.1, -20.4], "each_face's_anions_and_any_foreign_ones_inside": {"top": ["1 NH on 3 cations at 2.22 Å, -1.21 e", "1 NH2 on 2 cations at 2.32 Å, -0.65 e", "3 O on 3 cations at 2.10 Å, -1.32 e"], "bottom": ["1 NH on 3 cations at 2.22 Å, -1.21 e", "1 NH2 on 2 cations at 2.32 Å, -0.65 e", "3 O on 3 cations at 2.10 Å, -1.32 e"], "inside": ["2 N on 4 cations at 2.14 Å, -1.68 e"]}, "cell_A": [[5.234, 0.0, 0.0], [0.0, 6.76, 0.0], [0.0, 0.0, 31.8]], "fractional_positions": {"H": "0.9310 0.8569 0.7792; 0.6709 0.8657 0.7505; 0.4188 0.3488 0.7476; 0.9182 0.1724 0.2525; 0.1698 0.6558 0.2495; 0.4298 0.6648 0.2208", "N": "0.8655 0.8616 0.7490; 0.2869 0.3537 0.7241; 0.7606 0.6472 0.6614; 0.2596 0.8742 0.3386; 0.7859 0.1673 0.2759; 0.3644 0.6600 0.2510", "O": "0.8021 0.3667 0.7185; 0.2855 0.8641 0.7073; 0.7154 0.0703 0.6743; 0.2569 0.5767 0.6525; 0.2356 0.1429 0.6478; 0.7840 0.3289 0.6138; 0.7492 0.9033 0.5953; 0.2470 0.8484 0.5929; 0.2103 0.4035 0.5749; 0.6996 0.5901 0.5526; 0.7465 0.1638 0.5336; 0.2490 0.0972 0.5291; 0.2877 0.6699 0.5109; 0.7877 0.8516 0.4891; 0.7489 0.4243 0.4709; 0.2465 0.3576 0.4664; 0.1993 0.9313 0.4474; 0.7097 0.1180 0.4251; 0.7465 0.6730 0.4071; 0.2488 0.6181 0.4047; 0.2833 0.1926 0.3862; 0.7347 0.3786 0.3521; 0.7559 0.9450 0.3475; 0.2142 0.4512 0.3256; 0.7846 0.6574 0.2926; 0.3013 0.1548 0.2815", "Zr": "0.0366 0.6091 0.7081; 0.0387 0.1097 0.7077; 0.5528 0.3635 0.6677; 0.4745 0.8593 0.6489; 0.9554 0.6111 0.6022; 0.0337 0.1302 0.5871; 0.5365 0.8723 0.5385; 0.4566 0.3879 0.5243; 0.9565 0.1336 0.4757; 0.0363 0.6493 0.4615; 0.5332 0.3912 0.4129; 0.4549 0.9102 0.3978; 0.9736 0.6625 0.3511; 0.0519 0.1582 0.3323; 0.5378 0.4116 0.2923; 0.5356 0.9122 0.2919"}}, "run_times": ["a crystal's r²SCAN+rVV10 relaxation in VASP, with steps from PET-MAD, 10 runs (12 to 24 atoms): 274 to 1,537 s each on 16 vCPUs (AMD EPYC, Intel Xeon).", "a search of the faces with the learned potential PET-MAD, 5 runs (48 to 54 atoms): 136 to 309 s each on 16 vCPUs (AMD EPYC, Intel Xeon).", "a film's r²SCAN+rVV10 relaxation in VASP, with steps from PET-MAD, 6 runs (48 to 54 atoms): 436 to 1,374 s each on 16 vCPUs (AMD EPYC).", "relaxations with the learned potential PET-MAD, 2 runs (48 to 54 atoms): 26 to 42 s each on 8 vCPUs (AMD EPYC).", "a film's single points in VASP, in r²SCAN+rVV10, r²SCAN, PBEsol and the LDA, with Bader's charges by critic2, 2 runs (48 to 54 atoms): 662 to 831 s each on 16 vCPUs (AMD EPYC).", "a film's one-shot HSE06 single point in VASP, after one in r²SCAN+rVV10, 2 runs (48 to 54 atoms): 820 to 1,331 s each on 16 vCPUs (AMD EPYC).", "a film's HSE06 single point in VASP, after one in r²SCAN+rVV10, 2 runs (48 to 54 atoms): 4,230 to 5,321 s each on 32 vCPUs (AMD EPYC, Intel Xeon).", "a crystal's single points in VASP, in r²SCAN+rVV10, r²SCAN, PBEsol and the LDA, with Bader's charges by critic2 (12 atoms): 153 s on 8 vCPUs (AMD EPYC).", "a crystal's one-shot HSE06 single point in VASP, after one in r²SCAN+rVV10, 2 runs (12 atoms): 177 to 197 s each on 8 vCPUs (AMD EPYC).", "a crystal's HSE06 single point in VASP, after one in r²SCAN+rVV10 (12 atoms): 1,122 s on 16 vCPUs (AMD EPYC).", "a crystal's single points in VASP, in r²SCAN+rVV10, r²SCAN, PBEsol and the LDA, with Bader's charges by critic2 (12 atoms): 179 s on 16 vCPUs (AMD EPYC).", "a crystal's HSE06 single point in VASP, after one in r²SCAN+rVV10 (12 atoms): 1,148 s on 32 vCPUs (AMD EPYC).", "a crystal's r²SCAN+rVV10 relaxation in VASP, with steps from PET-MAD, 2 runs (12 atoms): 330 to 446 s each on 8 vCPUs (Intel Xeon).", "a molecule's r²SCAN+rVV10 relaxation in VASP, and its single points in the other functionals, 2 runs (3 to 4 atoms): 344 to 457 s each on 16 vCPUs (AMD EPYC, Intel Xeon)."]}